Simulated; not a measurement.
{"pair": "Be–Cr", "atomic_numbers": [4, 24], "series": ["Short-range repulsion between Be and another atom", "Short-range repulsion between Cr and another atom"], "about": "The energy of two neutral atoms as they're pushed together, over that of the separate atoms in the same method. It sets how an ion scatters and slows in plasma etching, sputtering and implantation. Each value is that of the lowest electronic state found with the nuclei at rest. A real collision can be too fast to stay in that state, and can eject electrons, and in a solid the neighbours change the last few eV.", "method": "All-electron calculations in PySCF, spin-unrestricted, with scalar relativity (spin-free X2C), Gaussian nuclei, density fitting and no spin–orbit coupling. The basis is Dyall's uncontracted all-electron triple-zeta one, to which we added even-tempered diffuse functions, and d and f functions in its gaps. It has no counterpoise correction. Of the functionals, r²SCAN is the main one, and only ωB97M-V has a term for dispersion.", "search": "At each distance r²SCAN searched the spins and the numbers of filled σ, π, δ and φ orbitals, in the like double-zeta basis, with real orbitals and the symmetry C2v. It moved one electron at a time, tried the neighbouring distances' configurations and orbitals, and tried opposite spins on the two atoms. The other methods ranked up to twelve of its configurations within 2 eV of its lowest, in that basis. Its own lowest few and each of theirs were then run in the triple-zeta basis, where each method gives its lowest. They all start from r²SCAN's orbitals, so they can miss a state that it puts higher or lacks, as where Hartree–Fock would part the two spins further, or slide into another of the same symmetry. No solution's stability was tested, so one may be a saddle point, and too high. For each free atom, up to eight within 2 eV were run in every method. A d-block atom was also run from every high-spin filling of its s and d orbitals, and of their hybrids. Under about 100 eV, Hartree–Fock then made a like search of its own for the pair, and gives the lower of its two results. MP2 and CCSD(T) weren't run on that search's states.", "correlated_methods": "CCSD(T) is unrestricted MP2 in the triple-zeta basis, plus the difference between CCSD(T) and MP2 in the double-zeta one, without its highest empty orbitals. For the pair it's the lowest over the configurations that are lowest in r²SCAN, ωB97M-V or MP2. A run with an amplitude over 0.6 has broken down, and isn't counted, for the pair or for an atom. CCSD(T) also needs the same Hartree–Fock determinant in both bases. So under 100 eV it isn't given where a jump in the difference between their MP2 correlation energies suggests otherwise, as at about 0.2% of points. MP2 and CCSD(T) correlate all 28 electrons.", "formulas": "ZBL, Kr–C and Molière aren't calculations of this pair. They're the general screened Coulomb formulas that simulators of sputtering and implantation use, with the last two on Firsov's screening length, as in SDTrimSP's manual (Mutzke et al., report IPP 2019-02).", "numerical_checks": "A sample of 89 pairs was searched again, about twice as widely. Atoms with open d shells are the hardest to search, and there is one such atom in 39 of those pairs, and two in 14. Of the sample's 1845 distances, the second search was over 0.05 eV lower at 5 (at worst by 0.08 eV, for Mg–La at 2.2 Å, or 4% of its energy of 2.11 eV), and the first at 4 (at worst by 0.12 eV, for Br–Zr at 2 Å, or 7.1% of its energy of -1.67 eV). At 24 test geometries of 12 pairs, a much finer grid, exact integrals on the same density, and dropping fewer nearly dependent functions each moved r²SCAN's repulsion by at most 0.004 eV, and at most 0.7%.", "lab_check": "This sort of pair hasn't been checked against measurements, which we have only for pairs of noble gases. Pairs of noble gases missed our check against 26 curves of 14 pairs, which were fitted to the scattering of fast beams between 1954 and 1974, and mostly come from one review (Leonas, Sov. Phys. Usp. 15, 266 (1973)). At the middles of those curves, from 0.4 to 78 eV, r²SCAN's closest approach is off by a mean 5.4% (the mark was 5%, the signed mean is +3.7% and the worst 13%), CCSD(T)'s by 5.4% and the ZBL formula's by 9.7%. In its changes between pairs, of a mean 0.61 Å, r²SCAN is off by 21% (the mark was a third), with the right sign in 219 of the 222 over 0.1 Å.", "free_atoms_in_r²SCAN": {"Be": {"spin": 0, "highest_filled_level_eV": -5.75}, "Cr": {"spin": 6, "highest_filled_level_eV": -3.82}}, "energies_eV": [{"distance_Å": 0.07, "r²SCAN": 12037.2, "LDA": 12032.3, "PBE0": 12036.9, "ωB97M-V": 12038.7, "Hartree–Fock": 12045.4, "MP2": 12036.0, "CCSD(T)": 12038.4, "ZBL": 11878.1, "Kr–C": 12215.1, "Molière": 11623.7}, {"distance_Å": 0.1, "r²SCAN": 7093.4, "LDA": 7088.0, "PBE0": 7092.9, "ωB97M-V": 7094.2, "Hartree–Fock": 7101.0, "MP2": 7091.9, "CCSD(T)": 7094.2, "ZBL": 6971.5, "Kr–C": 7182.2, "Molière": 6854.7}, {"distance_Å": 0.125, "r²SCAN": 4986.5, "LDA": 4980.5, "PBE0": 4985.5, "ωB97M-V": 4986.7, "Hartree–Fock": 4992.5, "MP2": 4985.5, "CCSD(T)": 4986.9, "ZBL": 4869.2, "Kr–C": 5025.1, "Molière": 4805.6}, {"distance_Å": 0.15, "r²SCAN": 3682.0, "LDA": 3675.8, "PBE0": 3681.3, "ωB97M-V": 3682.4, "Hartree–Fock": 3688.3, "MP2": 3681.8, "CCSD(T)": 3682.9, "ZBL": 3568.9, "Kr–C": 3694.0, "Molière": 3537.7}, {"distance_Å": 0.2, "r²SCAN": 2177.7, "LDA": 2172.0, "PBE0": 2177.1, "ωB97M-V": 2178.0, "Hartree–Fock": 2183.4, "MP2": 2177.7, "CCSD(T)": 2178.6, "ZBL": 2104.2, "Kr–C": 2200.5, "Molière": 2114.8}, {"distance_Å": 0.25, "r²SCAN": 1366.8, "LDA": 1362.0, "PBE0": 1366.3, "ωB97M-V": 1366.9, "Hartree–Fock": 1371.3, "MP2": 1366.4, "CCSD(T)": 1367.1, "ZBL": 1344.6, "Kr–C": 1426.9, "Molière": 1382.1}, {"distance_Å": 0.3, "r²SCAN": 896.6, "LDA": 892.4, "PBE0": 896.3, "ωB97M-V": 896.6, "Hartree–Fock": 900.6, "MP2": 895.9, "CCSD(T)": 896.6, "ZBL": 906.2, "Kr–C": 977.7, "Molière": 960.4}, {"distance_Å": 0.35, "r²SCAN": 613.3, "LDA": 609.3, "PBE0": 612.9, "ωB97M-V": 613.2, "Hartree–Fock": 616.9, "MP2": 612.4, "CCSD(T)": 613.1, "ZBL": 635.0, "Kr–C": 696.4, "Molière": 697.9}, {"distance_Å": 0.4, "r²SCAN": 436.2, "LDA": 432.3, "PBE0": 435.9, "ωB97M-V": 436.2, "Hartree–Fock": 439.9, "MP2": 435.5, "CCSD(T)": 436.2, "ZBL": 458.7, "Kr–C": 510.6, "Molière": 524.5}, {"distance_Å": 0.45, "r²SCAN": 321.1, "LDA": 317.4, "PBE0": 320.9, "ωB97M-V": 321.1, "Hartree–Fock": 325.1, "MP2": 320.6, "CCSD(T)": 321.3, "ZBL": 339.5, "Kr–C": 382.8, "Molière": 404.3}, {"distance_Å": 0.5, "r²SCAN": 242.6, "LDA": 239.0, "PBE0": 242.4, "ωB97M-V": 242.7, "Hartree–Fock": 246.9, "MP2": 242.3, "CCSD(T)": 243.1, "ZBL": 256.4, "Kr–C": 292.3, "Molière": 317.9}, {"distance_Å": 0.6, "r²SCAN": 143.1, "LDA": 139.9, "PBE0": 143.1, "ωB97M-V": 143.2, "Hartree–Fock": 147.9, "MP2": 143.2, "CCSD(T)": 144.0, "ZBL": 153.5, "Kr–C": 178.0, "Molière": 205.2}, {"distance_Å": 0.7, "r²SCAN": 84.28, "LDA": 81.38, "PBE0": 84.27, "ωB97M-V": 84.24, "Hartree–Fock": 88.83, "MP2": 84.26, "CCSD(T)": 84.99, "ZBL": 96.7, "Kr–C": 113.5, "Molière": 137.8}, {"distance_Å": 0.8, "r²SCAN": 49.55, "LDA": 46.92, "PBE0": 49.57, "ωB97M-V": 49.42, "Hartree–Fock": 53.89, "MP2": 49.45, "CCSD(T)": 50.1, "ZBL": 63.26, "Kr–C": 74.98, "Molière": 95.05}, {"distance_Å": 0.9, "r²SCAN": 29.83, "LDA": 27.39, "PBE0": 29.89, "ωB97M-V": 29.67, "Hartree–Fock": 34.07, "MP2": 29.72, "CCSD(T)": 30.27, "ZBL": 42.61, "Kr–C": 50.99, "Molière": 66.79}, {"distance_Å": 1.0, "r²SCAN": 18.94, "LDA": 16.64, "PBE0": 19.01, "ωB97M-V": 18.75, "Hartree–Fock": 23.07, "MP2": 18.86, "CCSD(T)": 19.26, "ZBL": 29.38, "Kr–C": 35.49, "Molière": 47.59}, {"distance_Å": 1.1, "r²SCAN": 12.92, "LDA": 10.84, "PBE0": 13.05, "ωB97M-V": 12.78, "Hartree–Fock": 16.49, "MP2": 13.11, "CCSD(T)": 13.22, "ZBL": 20.65, "Kr–C": 25.18, "Molière": 34.28}, {"distance_Å": 1.2, "r²SCAN": 9.022, "LDA": 7.564, "PBE0": 9.223, "ωB97M-V": 9.001, "Hartree–Fock": 11.96, "MP2": 9.491, "CCSD(T)": 9.449, "ZBL": 14.75, "Kr–C": 18.14, "Molière": 24.9}, {"distance_Å": 1.3, "r²SCAN": 6.54, "LDA": 5.272, "PBE0": 6.753, "ωB97M-V": 6.56, "Hartree–Fock": 8.884, "MP2": 6.897, "CCSD(T)": 6.99, "ZBL": 10.68, "Kr–C": 13.24, "Molière": 18.22}, {"distance_Å": 1.4, "r²SCAN": 4.584, "LDA": 3.589, "PBE0": 4.818, "ωB97M-V": 4.8, "Hartree–Fock": 6.73, "MP2": 5.283, "CCSD(T)": 5.044, "ZBL": 7.837, "Kr–C": 9.763, "Molière": 13.42}, {"distance_Å": 1.5, "r²SCAN": 3.195, "LDA": 2.268, "PBE0": 3.44, "ωB97M-V": 3.47, "Hartree–Fock": 5.15, "MP2": 4.12, "CCSD(T)": 3.662, "ZBL": 5.814, "Kr–C": 7.263, "Molière": 9.929}, {"distance_Å": 1.6, "r²SCAN": 2.198, "LDA": 1.345, "PBE0": 2.439, "ωB97M-V": 2.524, "Hartree–Fock": 3.887, "MP2": 2.701, "CCSD(T)": 2.632, "ZBL": 4.358, "Kr–C": 5.442, "Molière": 7.38}, {"distance_Å": 1.8, "r²SCAN": 0.522, "LDA": -0.067, "PBE0": 0.697, "ωB97M-V": 0.792, "Hartree–Fock": 2.037, "MP2": 0.885, "CCSD(T)": 0.825, "ZBL": 2.52, "Kr–C": 3.108, "Molière": 4.124}, {"distance_Å": 2.0, "r²SCAN": -0.422, "LDA": -0.886, "PBE0": -0.239, "ωB97M-V": -0.068, "Hartree–Fock": 0.937, "MP2": 0.012, "CCSD(T)": -0.057, "ZBL": 1.508, "Kr–C": 1.807, "Molière": 2.334}, {"distance_Å": 2.2, "r²SCAN": -0.81, "LDA": -1.17, "PBE0": -0.636, "ωB97M-V": -0.414, "Hartree–Fock": 0.338, "MP2": -0.355, "CCSD(T)": -0.419, "ZBL": 0.93, "Kr–C": 1.064, "Molière": 1.334}], "closest_approach": {"about": "The turning point of a head-on collision with that energy in the centre-of-mass frame, by interpolating each method's energies.", "values": [{"energy_eV": 1, "distance_Å": {"r²SCAN": 1.732, "LDA": 1.641, "PBE0": 1.756, "ωB97M-V": 1.768, "Hartree–Fock": 1.985, "MP2": 1.782, "CCSD(T)": 1.773, "ZBL": 2.169, "Kr–C": 2.224, "Molière": 2.304}, "formulas'_errors_in_%_of_r²SCAN's_distance": {"ZBL": 25.3, "Kr–C": 28.4, "Molière": 33.0}, "of_the_methods_but_Hartree–Fock": {"spread_in_%_of_r²SCAN's_distance": 8.1, "against_ZBL": "all stop the atoms closer together"}}, {"energy_eV": 3, "distance_Å": {"r²SCAN": 1.518, "LDA": 1.441, "PBE0": 1.542, "ωB97M-V": 1.548, "Hartree–Fock": 1.684, "MP2": 1.577, "CCSD(T)": 1.563, "ZBL": 1.735, "Kr–C": 1.813, "Molière": 1.911}, "formulas'_errors_in_%_of_r²SCAN's_distance": {"ZBL": 14.3, "Kr–C": 19.5, "Molière": 25.9}, "of_the_methods_but_Hartree–Fock": {"spread_in_%_of_r²SCAN's_distance": 9.0, "against_ZBL": "all stop the atoms closer together"}}, {"energy_eV": 10, "distance_Å": {"r²SCAN": 1.17, "LDA": 1.121, "PBE0": 1.176, "ωB97M-V": 1.169, "Hartree–Fock": 1.259, "MP2": 1.184, "CCSD(T)": 1.182, "ZBL": 1.321, "Kr–C": 1.392, "Molière": 1.498}, "formulas'_errors_in_%_of_r²SCAN's_distance": {"ZBL": 12.9, "Kr–C": 18.9, "Molière": 28.0}, "of_the_methods_but_Hartree–Fock": {"spread_in_%_of_r²SCAN's_distance": 5.3, "against_ZBL": "all stop the atoms closer together"}}, {"energy_eV": 30, "distance_Å": {"r²SCAN": 0.899, "LDA": 0.883, "PBE0": 0.899, "ωB97M-V": 0.898, "Hartree–Fock": 0.931, "MP2": 0.898, "CCSD(T)": 0.902, "ZBL": 0.994, "Kr–C": 1.048, "Molière": 1.141}, "formulas'_errors_in_%_of_r²SCAN's_distance": {"ZBL": 10.6, "Kr–C": 16.6, "Molière": 27.0}, "of_the_methods_but_Hartree–Fock": {"spread_in_%_of_r²SCAN's_distance": 2.1, "against_ZBL": "all stop the atoms closer together"}}, {"energy_eV": 100, "distance_Å": {"r²SCAN": 0.668, "LDA": 0.662, "PBE0": 0.668, "ωB97M-V": 0.668, "Hartree–Fock": 0.677, "MP2": 0.668, "CCSD(T)": 0.669, "ZBL": 0.692, "Kr–C": 0.73, "Molière": 0.786}, "formulas'_errors_in_%_of_r²SCAN's_distance": {"ZBL": 3.7, "Kr–C": 9.3, "Molière": 17.7}, "of_the_methods_but_Hartree–Fock": {"spread_in_%_of_r²SCAN's_distance": 1.1, "against_ZBL": "all stop the atoms closer together"}}, {"energy_eV": 300, "distance_Å": {"r²SCAN": 0.4618, "LDA": 0.4596, "PBE0": 0.4617, "ωB97M-V": 0.4618, "Hartree–Fock": 0.4642, "MP2": 0.4615, "CCSD(T)": 0.462, "ZBL": 0.4716, "Kr–C": 0.495, "Molière": 0.513}, "formulas'_errors_in_%_of_r²SCAN's_distance": {"ZBL": 2.1, "Kr–C": 7.2, "Molière": 11.0}, "of_the_methods_but_Hartree–Fock": {"spread_in_%_of_r²SCAN's_distance": 0.5, "against_ZBL": "all stop the atoms closer together"}}, {"energy_eV": 1000, "distance_Å": {"r²SCAN": 0.2865, "LDA": 0.286, "PBE0": 0.2865, "ωB97M-V": 0.2865, "Hartree–Fock": 0.287, "MP2": 0.2865, "CCSD(T)": 0.2865, "ZBL": 0.287, "Kr–C": 0.2969, "Molière": 0.2941}, "formulas'_errors_in_%_of_r²SCAN's_distance": {"ZBL": 0.2, "Kr–C": 3.6, "Molière": 2.6}, "of_the_methods_but_Hartree–Fock": {"spread_in_%_of_r²SCAN's_distance": 0.2, "against_ZBL": "all stop the atoms closer together"}}, {"energy_eV": 3000, "distance_Å": {"r²SCAN": 0.1685, "LDA": 0.1683, "PBE0": 0.1685, "ωB97M-V": 0.1685, "Hartree–Fock": 0.1687, "MP2": 0.1685, "CCSD(T)": 0.1685, "ZBL": 0.1654, "Kr–C": 0.1689, "Molière": 0.1649}, "formulas'_errors_in_%_of_r²SCAN's_distance": {"ZBL": -1.8, "Kr–C": 0.2, "Molière": -2.1}, "of_the_methods_but_Hartree–Fock": {"spread_in_%_of_r²SCAN's_distance": 0.1, "against_ZBL": "all stop the atoms farther apart"}}]}, "momentum_transfer_cross_section": {"about": "The classical scattering integral of 1 − cos θ over the impact area, at that energy in the centre-of-mass frame, by our own quadrature. A calculated curve counts only where it's positive, so the pair's attraction is left out. The nuclear stopping is the energy that the moving atom loses to one at rest, integrated over the impact area, and so is that area times half its loss in a head-on collision. It's for the elements' mean masses, and leaves out electronic stopping.", "values": [{"energy_eV": 100, "area_Å²": {"r²SCAN": 1.7, "LDA": 1.66, "PBE0": 1.7, "ωB97M-V": 1.69, "Hartree–Fock": 1.76, "MP2": 1.69, "CCSD(T)": 1.7, "ZBL": 1.92, "Kr–C": 2.13, "Molière": 2.52}, "formulas'_errors_in_%_of_r²SCAN's_area": {"ZBL": 13.0, "Kr–C": 25.7, "Molière": 48.4}, "nuclear_stopping": {"Be on Cr": {"energy_in_the_laboratory_eV": 117, "eV_Å²": {"r²SCAN": 50.1, "ZBL": 56.7}}, "Cr on Be": {"energy_in_the_laboratory_eV": 677, "eV_Å²": {"r²SCAN": 289.0, "ZBL": 327.0}}}}, {"energy_eV": 300, "area_Å²": {"r²SCAN": 0.893, "LDA": 0.883, "PBE0": 0.892, "ωB97M-V": 0.893, "Hartree–Fock": 0.906, "MP2": 0.892, "CCSD(T)": 0.895, "ZBL": 0.934, "Kr–C": 1.03, "Molière": 1.16}, "formulas'_errors_in_%_of_r²SCAN's_area": {"ZBL": 4.6, "Kr–C": 15.9, "Molière": 29.9}, "nuclear_stopping": {"Be on Cr": {"energy_in_the_laboratory_eV": 352, "eV_Å²": {"r²SCAN": 79.1, "ZBL": 82.8}}, "Cr on Be": {"energy_in_the_laboratory_eV": 2031, "eV_Å²": {"r²SCAN": 457.0, "ZBL": 478.0}}}}, {"energy_eV": 1000, "area_Å²": {"r²SCAN": 0.364, "LDA": 0.362, "PBE0": 0.364, "ωB97M-V": 0.364, "Hartree–Fock": 0.366, "MP2": 0.364, "CCSD(T)": 0.364, "ZBL": 0.373, "Kr–C": 0.405, "Molière": 0.415}, "formulas'_errors_in_%_of_r²SCAN's_area": {"ZBL": 2.4, "Kr–C": 11.3, "Molière": 13.9}, "nuclear_stopping": {"Be on Cr": {"energy_in_the_laboratory_eV": 1173, "eV_Å²": {"r²SCAN": 108.0, "ZBL": 110.0}}, "Cr on Be": {"energy_in_the_laboratory_eV": 6770, "eV_Å²": {"r²SCAN": 621.0, "ZBL": 636.0}}}}, {"energy_eV": 3000, "area_Å²": {"r²SCAN": 0.141, "LDA": 0.14, "PBE0": 0.141, "ωB97M-V": 0.141, "Hartree–Fock": 0.141, "MP2": 0.141, "CCSD(T)": 0.141, "ZBL": 0.138, "Kr–C": 0.146, "Molière": 0.141}, "formulas'_errors_in_%_of_r²SCAN's_area": {"ZBL": -2.1, "Kr–C": 3.5, "Molière": 0.5}, "nuclear_stopping": {"Be on Cr": {"energy_in_the_laboratory_eV": 3520, "eV_Å²": {"r²SCAN": 125.0, "ZBL": 122.0}}, "Cr on Be": {"energy_in_the_laboratory_eV": 20309, "eV_Å²": {"r²SCAN": 719.0, "ZBL": 704.0}}}}]}, "electronic_states": {"about": "In r²SCAN. The screening is the energy as a share of the bare nuclei's repulsion. The spin is the excess of electrons with one spin over those with the other, or 2S. Where S² is well over S(S + 1), the determinant mixes several spin states, and its spin needn't be the true ground state's. Other methods' spins are given where their lowest configuration's differs. A dipole is positive if the second atom's end is. The next configuration's energy is over the lowest's, and is given only where one that was run lies within 1 eV. It has to differ in its numbers of σ, π, δ or φ electrons, or of doubly filled orbitals.", "values": [{"distance_Å": 0.07, "screening": 0.61, "electrons": "13 σ, 12 π, 3 δ", "spin": 2, "S²": 2.0, "highest_filled_level_eV": -3.76, "dipole_D": 1.52, "starts_tried": 17}, {"distance_Å": 0.1, "screening": 0.513, "electrons": "13 σ, 12 π, 3 δ", "spin": 2, "S²": 2.0, "highest_filled_level_eV": -2.75, "dipole_D": 1.52, "starts_tried": 21}, {"distance_Å": 0.125, "screening": 0.451, "electrons": "14 σ, 12 π, 2 δ", "spin": 0, "S²": 1.0, "highest_filled_level_eV": -4.9, "dipole_D": 2.48, "spin_in_other_methods": {"LDA": 2, "PBE0": 2, "ωB97M-V": 2, "Hartree–Fock": 2, "MP2": 2, "CCSD(T)": 2}, "next_configuration_eV": 0.09, "starts_tried": 14}, {"distance_Å": 0.15, "screening": 0.4, "electrons": "14 σ, 12 π, 2 δ", "spin": 0, "S²": 1.0, "highest_filled_level_eV": -4.92, "dipole_D": 2.48, "spin_in_other_methods": {"LDA": 2, "PBE0": 2, "ωB97M-V": 2, "Hartree–Fock": 2, "MP2": 2, "CCSD(T)": 2}, "next_configuration_eV": 0.61, "starts_tried": 13}, {"distance_Å": 0.2, "screening": 0.315, "electrons": "14 σ, 12 π, 2 δ", "spin": 0, "S²": 1.0, "highest_filled_level_eV": -4.95, "dipole_D": 2.34, "spin_in_other_methods": {"LDA": 2, "PBE0": 2, "ωB97M-V": 2, "Hartree–Fock": 2, "MP2": 2, "CCSD(T)": 2}, "starts_tried": 13}, {"distance_Å": 0.25, "screening": 0.247, "electrons": "14 σ, 12 π, 2 δ", "spin": 0, "S²": 1.0, "highest_filled_level_eV": -4.94, "dipole_D": 2.21, "spin_in_other_methods": {"LDA": 2, "PBE0": 2, "ωB97M-V": 2, "Hartree–Fock": 2, "MP2": 2, "CCSD(T)": 2}, "starts_tried": 13}, {"distance_Å": 0.3, "screening": 0.195, "electrons": "14 σ, 12 π, 2 δ", "spin": 0, "S²": 1.0, "highest_filled_level_eV": -4.97, "dipole_D": 2.15, "spin_in_other_methods": {"LDA": 2, "PBE0": 2, "ωB97M-V": 2, "Hartree–Fock": 2, "MP2": 2, "CCSD(T)": 2}, "starts_tried": 13}, {"distance_Å": 0.35, "screening": 0.155, "electrons": "14 σ, 12 π, 2 δ", "spin": 2, "S²": 2.01, "highest_filled_level_eV": -4.89, "dipole_D": 2.16, "starts_tried": 13}, {"distance_Å": 0.4, "screening": 0.126, "electrons": "14 σ, 12 π, 2 δ", "spin": 0, "S²": 1.0, "highest_filled_level_eV": -4.51, "dipole_D": 2.14, "spin_in_other_methods": {"LDA": 2, "PBE0": 2, "ωB97M-V": 2, "Hartree–Fock": 2, "MP2": 2, "CCSD(T)": 2}, "starts_tried": 10}, {"distance_Å": 0.45, "screening": 0.105, "electrons": "14 σ, 12 π, 2 δ", "spin": 0, "S²": 1.0, "highest_filled_level_eV": -3.79, "dipole_D": 2.17, "spin_in_other_methods": {"LDA": 2, "PBE0": 2, "ωB97M-V": 2, "Hartree–Fock": 2, "MP2": 2, "CCSD(T)": 2}, "starts_tried": 15}, {"distance_Å": 0.5, "screening": 0.0878, "electrons": "14 σ, 12 π, 2 δ", "spin": 0, "S²": 1.0, "highest_filled_level_eV": -3.29, "dipole_D": 2.27, "spin_in_other_methods": {"LDA": 2, "PBE0": 2, "ωB97M-V": 2, "Hartree–Fock": 2, "MP2": 2, "CCSD(T)": 2}, "starts_tried": 16}, {"distance_Å": 0.6, "screening": 0.0621, "electrons": "14 σ, 12 π, 2 δ", "spin": 0, "S²": 1.0, "highest_filled_level_eV": -2.85, "dipole_D": 2.57, "spin_in_other_methods": {"LDA": 2, "PBE0": 2, "ωB97M-V": 2, "Hartree–Fock": 2, "MP2": 2, "CCSD(T)": 2}, "starts_tried": 16}, {"distance_Å": 0.7, "screening": 0.0427, "electrons": "14 σ, 12 π, 2 δ", "spin": 0, "S²": 1.0, "highest_filled_level_eV": -2.88, "dipole_D": 2.86, "spin_in_other_methods": {"LDA": 2, "PBE0": 2, "ωB97M-V": 2, "Hartree–Fock": 2, "MP2": 2, "CCSD(T)": 2}, "starts_tried": 16}, {"distance_Å": 0.8, "screening": 0.0287, "electrons": "14 σ, 12 π, 2 δ", "spin": 0, "S²": 1.0, "highest_filled_level_eV": -3.09, "dipole_D": 3.08, "spin_in_other_methods": {"LDA": 2, "PBE0": 2, "ωB97M-V": 2, "Hartree–Fock": 2, "MP2": 2, "CCSD(T)": 2}, "starts_tried": 16}, {"distance_Å": 0.9, "screening": 0.0194, "electrons": "14 σ, 12 π, 2 δ", "spin": 0, "S²": 1.0, "highest_filled_level_eV": -3.37, "dipole_D": 3.24, "spin_in_other_methods": {"LDA": 2, "PBE0": 2, "ωB97M-V": 2, "Hartree–Fock": 2, "MP2": 2, "CCSD(T)": 2}, "starts_tried": 17}, {"distance_Å": 1.0, "screening": 0.0137, "electrons": "14 σ, 12 π, 2 δ", "spin": 2, "S²": 2.09, "highest_filled_level_eV": -3.61, "dipole_D": 3.51, "next_configuration_eV": 0.67, "starts_tried": 18}, {"distance_Å": 1.1, "screening": 0.0103, "electrons": "14 σ, 12 π, 2 δ", "spin": 2, "S²": 2.21, "highest_filled_level_eV": -3.86, "dipole_D": 3.57, "next_configuration_eV": 0.06, "starts_tried": 20}, {"distance_Å": 1.2, "screening": 0.00783, "electrons": "15 σ, 12 π, 1 δ", "spin": 2, "S²": 2.14, "highest_filled_level_eV": -5.14, "dipole_D": 1.81, "spin_in_other_methods": {"Hartree–Fock": 4, "MP2": 0}, "next_configuration_eV": 0.37, "starts_tried": 18}, {"distance_Å": 1.3, "screening": 0.00615, "electrons": "15 σ, 11 π, 2 δ", "spin": 4, "S²": 6.24, "highest_filled_level_eV": -4.63, "dipole_D": 2.71, "spin_in_other_methods": {"LDA": 2, "ωB97M-V": 2}, "next_configuration_eV": 0.0, "starts_tried": 22}, {"distance_Å": 1.4, "screening": 0.00464, "electrons": "15 σ, 11 π, 2 δ", "spin": 4, "S²": 6.31, "highest_filled_level_eV": -4.17, "dipole_D": 2.85, "next_configuration_eV": 0.32, "starts_tried": 22}, {"distance_Å": 1.5, "screening": 0.00347, "electrons": "15 σ, 11 π, 2 δ", "spin": 4, "S²": 6.4, "highest_filled_level_eV": -3.78, "dipole_D": 2.84, "next_configuration_eV": 0.61, "starts_tried": 18}, {"distance_Å": 1.6, "screening": 0.00254, "electrons": "15 σ, 11 π, 2 δ", "spin": 4, "S²": 6.52, "highest_filled_level_eV": -3.49, "dipole_D": 2.77, "spin_in_other_methods": {"Hartree–Fock": 6, "MP2": 6, "CCSD(T)": 6}, "next_configuration_eV": 0.23, "starts_tried": 20}, {"distance_Å": 1.8, "screening": 0.00068, "electrons": "16 σ, 10 π, 2 δ", "spin": 6, "S²": 12.02, "highest_filled_level_eV": -4.05, "dipole_D": 1.47, "next_configuration_eV": 0.47, "starts_tried": 19}, {"distance_Å": 2.0, "screening": -0.00061, "electrons": "16 σ, 10 π, 2 δ", "spin": 6, "S²": 12.03, "highest_filled_level_eV": -4.15, "dipole_D": 1.6, "next_configuration_eV": 0.9, "starts_tried": 18}, {"distance_Å": 2.2, "screening": -0.00129, "electrons": "16 σ, 10 π, 2 δ", "spin": 6, "S²": 12.04, "highest_filled_level_eV": -4.25, "dipole_D": 1.62, "starts_tried": 18}]}, "convergence_with_the_basis": [{"distance_Å": 0.15, "r²SCAN_eV": {"double_zeta": 3689.7, "triple_zeta": 3682.0, "quadruple_zeta": 3681.4}, "triple_over_quadruple_in_%": 0.0}, {"distance_Å": 0.45, "r²SCAN_eV": {"double_zeta": 324.8, "triple_zeta": 321.1, "quadruple_zeta": 321.0}, "triple_over_quadruple_in_%": 0.0}, {"distance_Å": 0.9, "r²SCAN_eV": {"double_zeta": 30.15, "triple_zeta": 29.83, "quadruple_zeta": 29.78}, "triple_over_quadruple_in_%": 0.2}, {"distance_Å": 1.5, "r²SCAN_eV": {"double_zeta": 3.168, "triple_zeta": 3.195, "quadruple_zeta": 3.183}, "triple_over_quadruple_in_%": 0.4}], "against_VASP": {"about": "How close VASP's PAW files can come. These are other runs than those above: r²SCAN without spin and with Fermi smearing of 0.3 eV, for the pair and its atoms, so that both codes treat spin and occupations alike. The values are free energies. VASP had its PBE-made files, a cubic box of 11 Å and the stated cutoff. Its error is against PySCF with all electrons, and includes those of its frozen cores, its overlapping spheres, its cutoff and its box, and that of PySCF's basis. The box's reached 3.5% in tests with Cs, at 3 eV. VASP's error is given as a percentage only where the all-electron repulsion is over 3 eV. A null is a run that didn't converge or finish, as VASP's may not where its spheres overlap far.", "values": [{"distance_Å": 0.5, "all_electrons_eV": 238.8, "VASP_eV": {"Be and Cr at 400 eV": 108.5, "Be_sv and Cr_pv at 400 eV": 352.4, "Be_sv_GW and Cr_sv_GW at 900 eV": 361.4}, "error_in_%": {"Be and Cr at 400 eV": -54.6, "Be_sv and Cr_pv at 400 eV": 47.6, "Be_sv_GW and Cr_sv_GW at 900 eV": 51.3}}, {"distance_Å": 0.6, "all_electrons_eV": 139.3, "VASP_eV": {"Be and Cr at 400 eV": 67.02, "Be_sv and Cr_pv at 400 eV": 197.2, "Be_sv_GW and Cr_sv_GW at 900 eV": 187.7}, "error_in_%": {"Be and Cr at 400 eV": -51.9, "Be_sv and Cr_pv at 400 eV": 41.6, "Be_sv_GW and Cr_sv_GW at 900 eV": 34.8}}, {"distance_Å": 0.7, "all_electrons_eV": 80.4, "VASP_eV": {"Be and Cr at 400 eV": 42.25, "Be_sv and Cr_pv at 400 eV": 108.4, "Be_sv_GW and Cr_sv_GW at 900 eV": 97.44}, "error_in_%": {"Be and Cr at 400 eV": -47.4, "Be_sv and Cr_pv at 400 eV": 34.8, "Be_sv_GW and Cr_sv_GW at 900 eV": 21.2}}, {"distance_Å": 0.8, "all_electrons_eV": 45.66, "VASP_eV": {"Be and Cr at 400 eV": 26.89, "Be_sv and Cr_pv at 400 eV": 55.22, "Be_sv_GW and Cr_sv_GW at 900 eV": 51.52}, "error_in_%": {"Be and Cr at 400 eV": -41.1, "Be_sv and Cr_pv at 400 eV": 20.9, "Be_sv_GW and Cr_sv_GW at 900 eV": 12.8}}, {"distance_Å": 0.9, "all_electrons_eV": 25.93, "VASP_eV": {"Be and Cr at 400 eV": 17.32, "Be_sv and Cr_pv at 400 eV": 27.22, "Be_sv_GW and Cr_sv_GW at 900 eV": 27.92}, "error_in_%": {"Be and Cr at 400 eV": -33.2, "Be_sv and Cr_pv at 400 eV": 5.0, "Be_sv_GW and Cr_sv_GW at 900 eV": 7.7}}, {"distance_Å": 1.0, "all_electrons_eV": 15.01, "VASP_eV": {"Be and Cr at 400 eV": 11.38, "Be_sv and Cr_pv at 400 eV": 14.24, "Be_sv_GW and Cr_sv_GW at 900 eV": 15.72}, "error_in_%": {"Be and Cr at 400 eV": -24.2, "Be_sv and Cr_pv at 400 eV": -5.2, "Be_sv_GW and Cr_sv_GW at 900 eV": 4.7}}, {"distance_Å": 1.1, "all_electrons_eV": 8.966, "VASP_eV": {"Be and Cr at 400 eV": 7.606, "Be_sv and Cr_pv at 400 eV": 8.516, "Be_sv_GW and Cr_sv_GW at 900 eV": 9.321}, "error_in_%": {"Be and Cr at 400 eV": -15.2, "Be_sv and Cr_pv at 400 eV": -5.0, "Be_sv_GW and Cr_sv_GW at 900 eV": 4.0}}, {"distance_Å": 1.2, "all_electrons_eV": 5.435, "VASP_eV": {"Be and Cr at 400 eV": 5.029, "Be_sv and Cr_pv at 400 eV": 5.632, "Be_sv_GW and Cr_sv_GW at 900 eV": 5.67}, "error_in_%": {"Be and Cr at 400 eV": -7.5, "Be_sv and Cr_pv at 400 eV": 3.6, "Be_sv_GW and Cr_sv_GW at 900 eV": 4.3}}, {"distance_Å": 1.3, "all_electrons_eV": 3.116, "VASP_eV": {"Be and Cr at 400 eV": 3.057, "Be_sv and Cr_pv at 400 eV": 3.616, "Be_sv_GW and Cr_sv_GW at 900 eV": 3.265}, "error_in_%": {"Be and Cr at 400 eV": -1.9, "Be_sv and Cr_pv at 400 eV": 16.1, "Be_sv_GW and Cr_sv_GW at 900 eV": 4.8}}, {"distance_Å": 1.4, "all_electrons_eV": 1.445, "VASP_eV": {"Be and Cr at 400 eV": 1.499, "Be_sv and Cr_pv at 400 eV": 1.899, "Be_sv_GW and Cr_sv_GW at 900 eV": 1.541}}, {"distance_Å": 1.5, "all_electrons_eV": 0.268, "VASP_eV": {"Be and Cr at 400 eV": 0.338, "Be_sv and Cr_pv at 400 eV": 0.555, "Be_sv_GW and Cr_sv_GW at 900 eV": 0.339}}, {"distance_Å": 1.6, "all_electrons_eV": -0.525, "VASP_eV": {"Be and Cr at 400 eV": -0.472, "Be_sv and Cr_pv at 400 eV": -0.352, "Be_sv_GW and Cr_sv_GW at 900 eV": -0.47}}, {"distance_Å": 1.8, "all_electrons_eV": -1.356, "VASP_eV": {"Be and Cr at 400 eV": -1.336, "Be_sv and Cr_pv at 400 eV": -1.257, "Be_sv_GW and Cr_sv_GW at 900 eV": -1.308}}]}, "run_times": ["a free atom's levels in PySCF, in r²SCAN and then Hartree–Fock, to choose its frozen core, 2 runs (1 atoms): 2 to 7 s each on 16 vCPUs (AMD EPYC).", "all-electron runs of a free atom in PySCF: a search of its configurations in r²SCAN, and then LDA, PBE0, ωB97M-V, Hartree–Fock, MP2 and CCSD(T), 2 runs (1 atoms): 8 to 78 s each on 16 vCPUs (AMD EPYC, Intel Xeon).", "all-electron runs of the pair at each distance in PySCF: a search of its configurations in r²SCAN, and then LDA, PBE0, ωB97M-V, Hartree–Fock, MP2 and CCSD(T) (2 atoms): 2,277 s on 16 vCPUs (AMD EPYC).", "a search of the pair's configurations, in all-electron Hartree–Fock in PySCF (2 atoms): 256 s on 16 vCPUs (AMD EPYC).", "all-electron runs of a free atom in PySCF, from each high-spin filling of its s and d orbitals: r²SCAN, LDA, PBE0, ωB97M-V, Hartree–Fock, MP2 and CCSD(T) (1 atoms): 167 s on 16 vCPUs (AMD EPYC).", "all-electron r²SCAN single points without spin in PySCF, of the pair and its atoms (2 atoms): 57 s on 16 vCPUs (AMD EPYC)."]}